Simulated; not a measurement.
{"formula": "Zr5Ti7O24", "space_group": "Pc", "property": "point defect", "of": {"defect": "Nb on Ti's site", "site": ["Ti", "2a", 0.3534, 0.0835, 0.7489]}, "method": {"name": "HSE06 supercell at one k-point, with the atoms held where r²SCAN left them after a search in PBEsol, and corrected for its size", "program": "VASP 6.6.1, with our DFT code for the band gap and the permittivities, and pydefect 0.10.1 for the correction", "known_error": "Twenty donors' levels were 0.13 eV from measured ones on average, but the eight deeper than 0.1 eV were 0.3 off and the worst 1.2."}, "notes": ["Only the nearest neighbours are listed, so longer bonds may be left out.", "In such a compound of Ti, HSE06's gap may be too wide as well as too narrow, and the levels' depths err with it.", "The remaining notes are on the crystal's structure and ground state.", "In a wide-gap oxide of Ti, V, Nb, Ta, Mo or W, the gap in r²SCAN is typically 0 to 15% below the measured edge of absorption, by our tests."], "caution": "Some of these results are doubtful; see the notes after them.", "structure": {"cell": {"a": 5.352, "b": 14.392, "c": 11.375, "beta": 118.16}, "sites": [["Zr", "2a", 0, 0.0793, 0], ["Zr", "2a", -0.0001, 0.2516, 0.466], ["Zr", "2a", 0.2874, 0.2568, 0.2207], ["Zr", "2a", 0.4994, 0.2549, 0.9707], ["Zr", "2a", 0.7786, 0.251, 0.7159], ["Ti", "2a", 0.2982, 0.4179, 0.6835], ["Ti", "2a", 0.3534, 0.0835, 0.7489], ["Ti", "2a", 0.4155, 0.4204, 0.4347], ["Ti", "2a", 0.4724, 0.0847, 0.4928], ["Ti", "2a", 0.8022, 0.4223, 0.1843], ["Ti", "2a", 0.8403, 0.0845, 0.2418], ["Ti", "2a", 0.9175, 0.419, 0.9337], ["O", "2a", 0.0141, 0.3302, 0.6259], ["O", "2a", 0.0565, 0.34, 0.328], ["O", "2a", 0.072, 0.0065, 0.1698], ["O", "2a", 0.0834, 0.3317, 0.8738], ["O", "2a", 0.0777, 0.0225, 0.4038], ["O", "2a", 0.1894, 0.4887, 0.5177], ["O", "2a", 0.1939, 0.1678, 0.8156], ["O", "2a", 0.198, 0.4902, 0.2686], ["O", "2a", 0.2263, 0.1692, 0.3536], ["O", "2a", 0.2847, 0.1814, 0.065], ["O", "2a", 0.3235, 0.1621, 0.6029], ["O", "2a", 0.4477, 0.3372, 0.5779], ["O", "2a", 0.5115, 0.3382, 0.1253], ["O", "2a", 0.5539, 0.3383, 0.8287], ["O", "2a", 0.5504, 0.0024, 0.6509], ["O", "2a", 0.5774, 0.0079, 0.909], ["O", "2a", 0.5922, 0.3347, 0.3775], ["O", "2a", 0.6928, 0.4904, 0.0182], ["O", "2a", 0.6956, 0.4869, 0.7674], ["O", "2a", 0.6945, 0.1738, 0.3105], ["O", "2a", 0.7139, 0.1636, 0.8478], ["O", "2a", 0.7669, 0.1699, 0.5606], ["O", "2a", 0.8276, 0.1657, 0.1039], ["O", "2a", 0.9457, 0.339, 0.0776]], "relaxed_in": "r²SCAN", "starting_structure": "a calculated one from the Materials Project"}, "values": {"host_band_gap_eV": 4.84, "stable_charges": [1, 0], "transition_levels": [{"charges": "+1/0", "above_valence_band_eV": 4.02, "below_conduction_band_eV": 0.81}]}, "ground_state": {"method": "r²SCAN", "program": "our DFT code", "energy_above_hull_meV_per_atom": 13, "magnetic_order": "none"}, "notes_on_the_results": {"notes": ["Charges from +1 to −1 were calculated, in a supercell of 144 atoms whose images lie 10.7 Å apart. There, at one mean-value k-point, away from Γ, VASP relaxed twelve defect structures with PBEsol, and then, with r²SCAN, the best at each charge that the defect held. A relaxation stops, often at its first step in the second functional, once it is predicted to gain under 4 meV more in the first or 8 meV in the second, and that gain is counted. One that runs out of steps may have up to 50 meV left. The size correction (after Kumagai and Oba) uses a static permittivity of 22 to 65 by axis. Of three sites it is on the one that is lowest at a charge of +1, by 0.04 and 0.08 eV in PBEsol. Its other charges were started only there, and on another site its levels may differ. Of the seven sites that Ti has, only three were calculated.", "VASP then ran HSE06 on three of the defect's structures and on the perfect cell, with the atoms held. Those are the states that were stable in r²SCAN or might become so, with any other spin that lay lowest in PBEsol but that neither of the two could hold, and the hybrid hasn't tested any other charge. The valence-band top is the perfect cell's highest level, moved by r²SCAN's step from its k-point to the true top, and the gap of 4.8 eV is HSE06's by our DFT code.", "As the Fermi level rises through the gap, the defect's charge goes from +1 to 0. (+1/0) lies 4.02 eV above the valence-band top and 0.81 eV below the conduction-band bottom. No negative state was found to be stable in the gap.", "Counting from the valence-band top, the study from r²SCAN's energies, in the same gap, has (+1/0) at 4.11 eV.", "At a charge of +1, it has 6 O at 1.90 to 2.18 Å, where Ti had 6 O at 1.84 to 2.20 Å. At a charge of 0, with one unpaired electron and 87% of the atoms' spin on one Ti, it has 6 O at 1.91 to 2.19 Å, where Ti had 6 O at 1.84 to 2.20 Å.", "Where Nb has a partly filled d or f shell, its levels are less sure, since its structures and spins come from semilocal functionals, and a hybrid too can misplace such a shell. At a charge of −1 the extra electrons spread widely from each of the search's usual starting structures that settled in PBEsol, whose conduction band lies too low. So four distorted starting structures were relaxed again at a k-point where that band lies 0.05 eV higher. None gave a settled structure with those electrons localised in the gap. A DX centre isn't ruled out."]}, "run_times": {"this_property": ["Our DFT code, r²SCAN single point (72 atoms, 20 k-points): 83 s on 4 vCPUs (Intel Xeon 6975P-C).", "Our DFT code, HSE06 single point with band energies (72 atoms, 8 k-points, bands at 3 k-points): 11 min on 32 vCPUs (Intel Xeon).", "Our DFT code, r²SCAN single point with band energies (72 atoms, 24 k-points, bands at 4 k-points): 99 s on 4 vCPUs (AMD EPYC 9R45).", "Our DFT code, r²SCAN DFPT Γ-point phonons, permittivity and Born charges with their ground state (72 atoms, 20 k-points, further k-points of its own for the field's response): 17 min on 16 vCPUs (AMD EPYC).", "pydefect, finite-size charge corrections, 20 runs: 2 to 7 s each on 4 vCPUs, summing to 73 s.", "Its runs, timed or not, include those on the perfect crystal, and the semilocal search for the defect's structures."]}}